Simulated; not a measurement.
{"layers_of": "NO", "formula": "NO", "series": "Only the coverage changes.", "face": "RuAl(110)", "about": "Part of a network of reactions for the thermal atomic layer deposition of RuAl on itself. The slab was cut from the crystal at rev-vdW-DF2's lattice (a = 2.993 Å), and is 6.3 Å thick, with its lowest 50% of atoms held and Al and Ru outermost. In rev-vdW-DF2 its surface energy is 42% above that of the lowest face that was tried, (100), at chemical potentials midway between those of the film's equilibria with its two neighbouring solids. In rev-vdW-DF2's tests of this slab with Cl, CO and an adatom, a finer k-mesh than the energies' moved an energy of adsorption by up to 0.007 eV (0.4%), a wider cell (where the site was the same) by 0.01 eV (0.6%), and more held layers by 0.05 eV (2.7%), where the percentages are of those energies' mean size. The clean slab has no moment in rev-vdW-DF2, but r²SCAN+rVV10 has a magnetic state that is 1 meV an atom lower, which isn't used.", "method": "Plane-wave PAW DFT in our DFT code. rev-vdW-DF2 made the structures and vibrations, from starts that learned potentials proposed, and r²SCAN+rVV10, optB88-vdW and RPBE are single points on those structures. optB88-vdW is close kin to rev-vdW-DF2, so their agreement shows little. RPBE has no dispersion, so it binds large fragments too weakly, to the slab and to each other. A star marks what is adsorbed. Energies are electronic, with no zero-point energy unless they say so. PET-MAD ran with D3 dispersion. The slab is Al32Ru32, with its lowest 32 atoms held, in a cell of 1.01 nm² by 22.5 Å, with a dipole correction. Its k-mesh is 2×2 shifted for structures and 3×3 for energies, which are extrapolated from a Gaussian smearing of 0.2 eV. Each energy had a search for lower electronic states. rev-vdW-DF2's also tested for a magnet, and the other methods have spin only where it found one. Each layer is the lowest that was found with every copy whole and touching the slab, and with no atom of the slab over about 1.8 Å from its site. It has to repeat with the cell, so an order that doesn't fit is missed. Copies may not come within bonding distance, of about 1.25 single bonds, except by metal, Si or B atoms, or as bare P. Nothing here tests a layer against breaking up, or against a compound of the film.", "known_errors": ["Against 9 binding energies of H, O and small molecules on Ru, Rh and Ir, derived from measurements, the mean absolute error was 0.33 eV (29% of the mean size) in rev-vdW-DF2, 0.49 (43%) in r²SCAN+rVV10, 0.33 (29%) in optB88-vdW and 0.29 (25%) in RPBE. In rev-vdW-DF2, all of them were too strong. RPBE's error is mostly that of NH₃ and two alkanes, which it binds too weakly or not at all. In rev-vdW-DF2, 7 differences between them of over 0.2 eV (0.61 on average) were 25% off, and 100% had the right sign. So rev-vdW-DF2 missed our pass mark (0.2 eV and 25%, with differences under 50% off and 85% right in sign). Trends between faces are barely tested. No measured case had a halogen, a precursor or a large ligand, or was on Mo or a compound.", "Against the 7 densest layers seen in vacuum on Ru and Rh, the mean absolute error was 0.10 of a layer (17% of the mean size) in rev-vdW-DF2, 0.14 (23%) in r²SCAN+rVV10, 0.10 (17%) in optB88-vdW and 0.08 (14%) in RPBE. Ours end where one more molecule binds by under 30 kT, partly at assumed temperatures, and Cl's and Br's were 56% and 31% too dense in rev-vdW-DF2, though slow sticking may limit the measured ones. Against 2 measured falls of binding with coverage on Ru, the mean absolute error was 0.18 eV (41% of the mean size) in rev-vdW-DF2, 0.15 (34%) in r²SCAN+rVV10, 0.18 (40%) in optB88-vdW and 0.07 (16%) in RPBE. So rev-vdW-DF2 met our pass mark (20% in the layers, and 0.2 eV and 50% in the falls). No measured case was of a large ligand, or on Mo or a compound.", "For 42 random fragments and faces, a search twice as long from another seed differed by 0.010 eV a copy on average over 216 counts (4% of their mean change with coverage), and 0.24 at worst, where no atom of the slab had moved by over 0.8 Å. Where one had, it was 0.037 eV a copy on average over 69 counts (11% of their mean change with coverage), and 0.23 at worst.", "In 54 random cases with no spin in the narrower cells, VASP's r²SCAN+rVV10 gave the changes in a copy's mean energy with coverage within 0.011 eV of this program's on average (2.4% of their mean size), and 0.05 eV at worst."], "search": "At each count the learned potential PET-MAD began 64 to 96 relaxations, of ordered and random arrangements and of changes to the lowest. Another learned potential also ranked the lowest, with short anneals. DFT relaxed up to 4 of each count, and a lower one may exist.", "reaction": "NO(g) → NO*", "how_to_read": "A further copy's energy is the mean for those added since the row before. Structures have z from the clean slab's highest atom. Only the last listed copy vibrates, with everything else still, and it needn't be a typical one.", "clean_face_in_rev-vdW-DF2": {"sides_Å": [[10.37, 0.0], [-3.46, 9.77]], "repeats_of_its_smallest_cell": 8, "work_function_eV": 4.91, "highest_atoms_Å": "Al 6.91 6.11 -2.12; Al 1.73 6.11 -2.12; Al 5.18 3.67 -2.12; Al 8.64 1.22 -2.12; Al 0.00 3.67 -2.12; Al 3.46 1.22 -2.12; Al 3.46 8.55 -2.12; Al -1.73 8.55 -2.12; Ru 4.32 6.11 -2.13; Ru -0.86 6.11 -2.13; Ru 2.59 3.67 -2.13; Ru 6.05 1.22 -2.13; Ru 7.78 3.67 -2.13; Ru 0.86 1.22 -2.13; Ru 0.86 8.55 -2.13; Ru 6.05 8.55 -2.13; Al 5.18 7.33 0.00; Al 0.00 7.33 0.00; Al 3.46 4.89 0.00; Al 6.91 2.44 0.00; Al -1.72 4.88 0.00; Al 1.73 2.44 0.00; Al 5.18 0.00 0.00; Al 0.00 0.00 0.00; Ru 6.05 4.89 -0.03; Ru 0.87 4.89 -0.03; Ru 4.32 2.44 -0.03; Ru 7.78 0.00 -0.03; Ru -0.86 2.44 -0.03; Ru 2.59 0.00 -0.03; Ru 2.59 7.33 -0.03; Ru -2.59 7.33 -0.03"}, "layers": [{"copies": 1, "per_nm²": 1.0, "each_further_copy_eV": {"rev-vdW-DF2": -2.85, "r²SCAN+rVV10": -2.87, "optB88-vdW": -2.78, "RPBE": -2.42, "range": "0.45 eV, 16% of their mean size (0.09 eV without RPBE)", "signs": "agree"}, "in_rev-vdW-DF2": {"copies_by_their_bonds": {"N to 1 Ru": 1}, "bonds_to_the_slab_Å": {"N–Ru": "1.77"}, "mean_bader_charge_e": -0.34, "work_function_eV": 5.0, "largest_move_of_a_slab_atom_Å": 0.31, "the_last_copy's_wavenumbers_cm-1": "52 53 373 425 503 1767", "structure_Å": "N 2.59 7.33 2.05; O 2.59 7.34 3.22"}}, {"copies": 4, "per_nm²": 3.9, "each_further_copy_eV": {"rev-vdW-DF2": -3.01, "r²SCAN+rVV10": -3.06, "optB88-vdW": -2.95, "RPBE": -2.58, "range": "0.48 eV, 17% of their mean size (0.11 eV without RPBE)", "signs": "agree"}, "mean_of_all_copies_eV": {"rev-vdW-DF2": -2.97, "r²SCAN+rVV10": -3.01, "optB88-vdW": -2.91, "RPBE": -2.54}, "in_rev-vdW-DF2": {"copies_by_their_bonds": {"N to 1 Ru": 4}, "bonds_to_the_slab_Å": {"N–Ru": "1.77"}, "to_the_nearest_other_copy_Å": "4.23", "mean_bader_charge_e": -0.35, "work_function_eV": 5.24, "largest_move_of_a_slab_atom_Å": 0.28, "the_last_copy's_wavenumbers_cm-1": "50 54 370 435 506 1761", "structure_Å": "N 6.05 4.89 2.02; O 6.05 4.89 3.19; N 2.59 7.33 2.02; O 2.60 7.34 3.19; N -0.86 9.78 2.02; O -0.86 9.78 3.19; N -0.86 2.44 2.02; O -0.86 2.44 3.19"}}, {"copies": 6, "per_nm²": 5.9, "each_further_copy_eV": {"rev-vdW-DF2": -2.87, "r²SCAN+rVV10": -2.92, "optB88-vdW": -2.81, "RPBE": -2.34, "range": "0.58 eV, 21% of their mean size (0.11 eV without RPBE)", "signs": "agree"}, "mean_of_all_copies_eV": {"rev-vdW-DF2": -2.94, "r²SCAN+rVV10": -2.98, "optB88-vdW": -2.88, "RPBE": -2.47}, "in_rev-vdW-DF2": {"copies_by_their_bonds": {"N to 1 Ru": 6}, "bonds_to_the_slab_Å": {"N–Ru": "1.77"}, "to_the_nearest_other_copy_Å": "3.15", "mean_bader_charge_e": -0.34, "work_function_eV": 5.29, "largest_move_of_a_slab_atom_Å": 0.29, "the_last_copy's_wavenumbers_cm-1": "52 78 379 459 501 1759", "structure_Å": "N 2.50 7.20 2.02; O 2.45 7.12 3.18; N 9.59 2.57 2.02; O 9.64 2.65 3.18; N 4.40 2.38 2.01; O 4.46 2.33 3.18; N -0.96 9.65 2.02; O -1.02 9.56 3.18; N 6.14 5.01 2.02; O 6.19 5.09 3.18; N 4.23 9.83 2.01; O 4.17 9.87 3.18"}}, {"copies": 8, "per_nm²": 7.9, "each_further_copy_eV": {"rev-vdW-DF2": -2.84, "r²SCAN+rVV10": -2.92, "optB88-vdW": -2.78, "RPBE": -2.22, "range": "0.70 eV, 26% of their mean size (0.14 eV without RPBE)", "signs": "agree"}, "mean_of_all_copies_eV": {"rev-vdW-DF2": -2.91, "r²SCAN+rVV10": -2.96, "optB88-vdW": -2.85, "RPBE": -2.41}, "in_rev-vdW-DF2": {"copies_by_their_bonds": {"N to 1 Ru": 8}, "bonds_to_the_slab_Å": {"N–Ru": "1.77"}, "to_the_nearest_other_copy_Å": "2.99", "mean_bader_charge_e": -0.33, "work_function_eV": 5.33, "largest_move_of_a_slab_atom_Å": 0.26, "the_last_copy's_wavenumbers_cm-1": "44 109 380 472 501 1755", "structure_Å": "N 4.32 9.77 2.00; O 4.32 9.77 3.17; N 0.86 4.88 2.00; O 0.86 4.88 3.17; N 2.59 7.33 2.00; O 2.59 7.32 3.17; N 9.50 2.44 2.00; O 9.50 2.44 3.17; N 4.32 2.44 2.00; O 4.32 2.44 3.17; N 2.59 0.00 2.00; O 2.59 -0.01 3.17; N 7.77 7.33 2.00; O 7.77 7.32 3.17; N 6.05 4.88 2.00; O 6.05 4.88 3.17"}}, {"copies": 9, "per_nm²": 8.9, "each_further_copy_eV": {"rev-vdW-DF2": -0.75, "r²SCAN+rVV10": -0.66, "optB88-vdW": -0.76, "RPBE": 0.1, "range": "0.86 eV, 152% of their mean size (0.10 eV without RPBE)", "signs": "differ, but only by RPBE's"}, "mean_of_all_copies_eV": {"rev-vdW-DF2": -2.67, "r²SCAN+rVV10": -2.71, "optB88-vdW": -2.62, "RPBE": -2.13}, "in_rev-vdW-DF2": {"copies_by_their_bonds": {"N to 1 Ru": 8, "N to 1 Al and 1 Ru": 1}, "bonds_to_the_slab_Å": {"N–Al": "1.93", "N–Ru": "1.77 to 2.06"}, "to_the_nearest_other_copy_Å": "2.64 to 3.02", "mean_bader_charge_e": -0.37, "work_function_eV": 5.41, "largest_move_of_a_slab_atom_Å": 0.38, "the_last_copy_is_bonded": "N to 1 Ru", "the_last_copy's_wavenumbers_cm-1": "66 110 374 464 499 1756", "structure_Å": "N 7.77 7.31 2.01; O 7.76 7.28 3.18; N 4.31 2.41 2.02; O 4.29 2.39 3.18; N 0.73 2.11 1.50; O 0.78 2.04 2.71; N 0.73 4.93 1.99; O 0.61 4.91 3.16; N 2.58 7.32 2.00; O 2.57 7.32 3.17; N 4.37 9.76 2.02; O 4.43 9.75 3.18; N 8.60 2.89 1.88; O 8.39 3.02 3.02; N 5.95 4.93 2.00; O 5.86 4.97 3.16; N -0.73 9.63 1.98; O -0.65 9.54 3.14"}}, {"copies": 10, "per_nm²": 9.9, "each_further_copy_eV": {"rev-vdW-DF2": -0.75, "r²SCAN+rVV10": -0.67, "optB88-vdW": -0.76, "RPBE": 0.19, "range": "0.95 eV, 160% of their mean size (0.09 eV without RPBE)", "signs": "differ, but only by RPBE's"}, "mean_of_all_copies_eV": {"rev-vdW-DF2": -2.48, "r²SCAN+rVV10": -2.5, "optB88-vdW": -2.43, "RPBE": -1.9}, "in_rev-vdW-DF2": {"copies_by_their_bonds": {"N to 1 Ru": 8, "N to 1 Al and 1 Ru": 2}, "bonds_to_the_slab_Å": {"N–Al": "1.92 to 1.93", "N–Ru": "1.77 to 2.09"}, "to_the_nearest_other_copy_Å": "2.63 to 3.01", "mean_bader_charge_e": -0.4, "work_function_eV": 5.48, "largest_move_of_a_slab_atom_Å": 0.37, "the_last_copy_is_bonded": "N to 1 Ru", "the_last_copy's_wavenumbers_cm-1": "62 107 374 471 501 1751", "structure_Å": "N -0.97 2.59 1.99; O -1.05 2.68 3.15; N 5.24 2.11 1.89; O 5.50 2.05 3.02; N -2.44 10.08 1.50; O -2.47 10.18 2.70; N 0.07 9.41 1.88; O 0.22 9.37 3.03; N 6.02 4.97 2.01; O 5.98 5.05 3.17; N -2.42 7.30 1.99; O -2.26 7.33 3.14; N 2.67 2.67 1.52; O 2.60 2.63 2.73; N 0.78 5.01 1.99; O 0.75 5.07 3.15; N 4.41 9.77 2.01; O 4.50 9.75 3.17; N 2.66 7.32 2.00; O 2.74 7.31 3.17"}}, {"copies": 12, "per_nm²": 11.8, "each_further_copy_eV": {"rev-vdW-DF2": -0.79, "r²SCAN+rVV10": -0.66, "optB88-vdW": -0.79, "RPBE": 0.48, "range": "1.27 eV, 187% of their mean size (0.13 eV without RPBE)", "signs": "differ, but only by RPBE's"}, "mean_of_all_copies_eV": {"rev-vdW-DF2": -2.2, "r²SCAN+rVV10": -2.2, "optB88-vdW": -2.16, "RPBE": -1.5}, "in_rev-vdW-DF2": {"copies_by_their_bonds": {"N to 1 Al and 2 Ru": 4, "N to 1 Ru": 4, "N to 1 Al and 1 Ru": 3, "N to 2 Al and 1 Ru": 1}, "bonds_to_the_slab_Å": {"N–Al": "1.93 to 2.44", "N–Ru": "1.78 to 2.27"}, "to_the_nearest_other_copy_Å": "2.47 to 3.00", "mean_bader_charge_e": -0.55, "work_function_eV": 6.14, "largest_move_of_a_slab_atom_Å": 0.25, "the_last_copy_is_bonded": "N to 1 Ru", "the_last_copy's_wavenumbers_cm-1": "72 112 385 469 497 1783", "structure_Å": "N 5.74 10.55 1.41; O 5.78 10.51 2.63; N 1.17 7.78 1.55; O 1.28 7.81 2.74; N -0.38 5.55 1.60; O -0.29 5.58 2.79; N 0.78 3.09 1.31; O 0.84 3.06 2.54; N 4.16 7.93 1.37; O 4.21 7.92 2.59; N 2.48 5.52 1.32; O 2.55 5.48 2.54; N 8.51 3.56 1.58; O 8.44 3.43 2.76; N 2.81 10.12 1.53; O 2.90 10.11 2.73; N 4.18 2.57 1.95; O 4.13 2.61 3.11; N 2.44 0.14 1.97; O 2.39 0.19 3.13; N 7.58 7.49 1.98; O 7.52 7.53 3.14; N 5.85 5.03 1.95; O 5.80 5.08 3.11"}}, {"copies": 14, "per_nm²": 13.8, "each_further_copy_eV": {"rev-vdW-DF2": -0.72, "r²SCAN+rVV10": -0.79, "optB88-vdW": -0.71, "RPBE": 0.3, "range": "1.09 eV, 173% of their mean size (0.08 eV without RPBE)", "signs": "differ, but only by RPBE's"}, "mean_of_all_copies_eV": {"rev-vdW-DF2": -1.99, "r²SCAN+rVV10": -2.0, "optB88-vdW": -1.95, "RPBE": -1.25}, "in_rev-vdW-DF2": {"copies_by_their_bonds": {"N to 1 Al and 1 Ru": 8, "N to 1 Ru": 4, "N to 2 Ru": 2}, "bonds_to_the_slab_Å": {"N–Al": "1.92 to 1.93", "N–Ru": "1.79 to 2.09"}, "to_the_nearest_other_copy_Å": "2.59 to 2.69", "mean_bader_charge_e": -0.5, "work_function_eV": 6.07, "largest_move_of_a_slab_atom_Å": 0.36, "the_last_copy_is_bonded": "N to 1 Al and 1 Ru", "the_last_copy's_wavenumbers_cm-1": "154 224 299 416 524 1519", "structure_Å": "N -2.41 7.04 1.89; O -2.31 6.94 3.05; N -2.48 9.70 1.57; O -2.46 9.67 2.77; N 2.71 9.71 1.57; O 2.72 9.67 2.77; N 0.69 5.18 1.89; O 0.58 5.28 3.05; N 2.77 7.04 1.89; O 2.87 6.94 3.05; N 5.93 2.51 1.57; O 5.92 2.54 2.77; N 8.68 3.93 1.55; O 8.61 3.89 2.75; N 0.75 2.51 1.57; O 0.73 2.54 2.77; N 5.14 8.29 1.55; O 5.21 8.33 2.75; N 3.49 3.93 1.55; O 3.43 3.89 2.75; N 8.64 1.22 1.68; O 8.64 1.22 2.86; N 5.87 5.18 1.89; O 5.77 5.28 3.04; N 3.46 1.22 1.68; O 3.45 1.22 2.87; N -0.04 8.29 1.55; O 0.03 8.33 2.75"}}, {"copies": 15, "per_nm²": 14.8, "each_further_copy_eV": {"rev-vdW-DF2": 0.67, "r²SCAN+rVV10": 0.76, "optB88-vdW": 0.71, "RPBE": 1.84, "range": "1.17 eV, 118% of their mean size (0.09 eV without RPBE)", "signs": "agree"}, "mean_of_all_copies_eV": {"rev-vdW-DF2": -1.81, "r²SCAN+rVV10": -1.81, "optB88-vdW": -1.78, "RPBE": -1.04}, "in_rev-vdW-DF2": {"copies_by_their_bonds": {"N to 1 Al and 1 Ru": 8, "N to 1 Ru": 4, "N to 2 Ru": 2, "no bond to the slab": 1}, "bonds_to_the_slab_Å": {"N–Al": "1.91 to 2.02", "N–Ru": "1.78 to 2.11"}, "to_the_nearest_other_copy_Å": "2.32 to 2.63", "mean_bader_charge_e": -0.47, "work_function_eV": 5.88, "largest_move_of_a_slab_atom_Å": 0.34, "the_last_copy_is_bonded": "N to 1 Al and 1 Ru", "the_last_copy's_wavenumbers_cm-1": "200 271 321 467 523 1509", "structure_Å": "N -0.69 6.26 2.52; O -0.44 6.59 3.58; N 6.03 5.08 1.91; O 5.99 5.09 3.07; N 0.05 8.42 1.68; O 0.22 8.68 2.84; N -1.62 3.89 1.50; O -1.66 3.85 2.70; N 5.04 8.27 1.55; O 5.04 8.36 2.74; N 3.37 1.34 1.61; O 3.32 1.40 2.80; N 1.10 4.88 1.95; O 1.36 4.74 3.08; N 3.68 4.00 1.54; O 3.70 3.93 2.73; N 2.73 7.05 1.90; O 2.79 7.02 3.06; N 5.94 2.46 1.54; O 5.91 2.47 2.74; N 8.60 1.20 1.63; O 8.60 1.21 2.81; N 0.71 2.41 1.54; O 0.65 2.40 2.74; N 2.68 9.69 1.54; O 2.72 9.67 2.74; N -2.75 7.25 1.97; O -3.00 7.36 3.10; N -2.47 9.72 1.55; O -2.44 9.74 2.75"}}, {"copies": 16, "per_nm²": 15.8, "each_further_copy_eV": {"rev-vdW-DF2": -0.14, "r²SCAN+rVV10": 0.14, "optB88-vdW": 0.1, "RPBE": 1.98, "range": "2.12 eV, 359% of their mean size (0.28 eV without RPBE)", "signs": "differ"}, "mean_of_all_copies_eV": {"rev-vdW-DF2": -1.71, "r²SCAN+rVV10": -1.69, "optB88-vdW": -1.66, "RPBE": -0.85}, "in_rev-vdW-DF2": {"copies_by_their_bonds": {"N to 1 Al and 2 Ru": 8, "N to 2 Al and 1 Ru": 8}, "bonds_to_the_slab_Å": {"N–Al": "1.93 to 2.49", "N–Ru": "2.00 to 2.20"}, "to_the_nearest_other_copy_Å": "2.51 to 2.52", "mean_bader_charge_e": -0.59, "work_function_eV": 6.49, "largest_move_of_a_slab_atom_Å": 0.2, "the_last_copy_is_bonded": "N to 2 Al and 1 Ru", "the_last_copy's_wavenumbers_cm-1": "170 224 331 368 510 1563", "structure_Å": "N -2.20 8.88 1.47; O -2.19 8.88 2.67; N 6.18 6.62 1.41; O 6.23 6.58 2.63; N 0.47 9.11 1.54; O 0.45 9.03 2.73; N 5.65 9.08 1.54; O 5.63 9.01 2.72; N 2.20 4.22 1.54; O 2.17 4.15 2.73; N 7.91 1.73 1.41; O 7.96 1.70 2.63; N 4.70 4.01 1.47; O 4.72 4.00 2.67; N 0.22 1.40 1.54; O 0.28 1.45 2.72; N 3.68 6.30 1.54; O 3.74 6.35 2.73; N 5.41 1.42 1.54; O 5.46 1.47 2.73; N 2.72 1.74 1.41; O 2.77 1.71 2.63; N 2.98 8.89 1.47; O 2.99 8.89 2.67; N -1.51 6.29 1.54; O -1.45 6.34 2.72; N -0.47 4.00 1.47; O -0.46 3.99 2.67; N 0.99 6.63 1.41; O 1.05 6.59 2.63; N 7.38 4.20 1.54; O 7.36 4.13 2.72"}}], "denser_layers": "With 17 copies PET-MAD's relaxations left no such layer: two copies came within bonding distance (29 starts); a copy rose out of contact with the slab (3 starts). DFT didn't try that count. So the last row is where the search ended, and a real layer may saturate before or after it.", "unevenness": "In rev-vdW-DF2 these counts lie above patches of a thinner and a denser layer: 15 (0.40 eV a cell). Either the copies gather into islands, or the cell or the search missed a lower arrangement.", "lower_structures": ["In rev-vdW-DF2, with 10 in the cell, a start in which two copies came within bonding distance ended 0.50 eV a cell lower, so that layer is at best metastable.", "In rev-vdW-DF2, with 16 in the cell, a start in which two copies came within bonding distance ended 0.58 eV a cell lower, so that layer is at best metastable."], "whether_the_methods_agree_on_further_copies": {"margin_eV": 0.05, "on_each_member's_sign": {"agree": 5, "disagree": 5}, "on_each_pair's_order": {"agree": 35, "disagree": 4, "too_close_to_tell": 6}}, "run_times": ["a search for a fragment's layers with the learned potential PET-MAD (104 atoms): 3,537 s on 16 vCPUs (Intel Xeon).", "anneals by molecular dynamics, and relaxations with a learned potential, and not DFT, 10 runs (66 to 96 atoms): 83 to 132 s each on one shared H100.", "relaxations with a learned potential, and not DFT, 10 runs (66 to 96 atoms): 1 to 4 s each on one shared H100.", "rev-vdW-DF2 relaxation of a slab in our DFT code, 40 runs (64 to 96 atoms): 22 to 466 s each on 16 vCPUs (AMD EPYC, Intel Xeon).", "rev-vdW-DF2 single point on a slab in our DFT code, with a search for lower electronic states, 12 runs (64 to 96 atoms): 40 to 666 s each on 16 vCPUs (AMD EPYC, Intel Xeon).", "r²SCAN+rVV10 single point on a slab in our DFT code, with a search for lower electronic states, 11 runs (64 to 96 atoms): 60 to 280 s each on 16 vCPUs (AMD EPYC, Intel Xeon).", "optB88-vdW single point on a slab in our DFT code, with a search for lower electronic states, 11 runs (64 to 96 atoms): 20 to 131 s each on 16 vCPUs (AMD EPYC, Intel Xeon).", "RPBE single point on a slab in our DFT code, with a search for lower electronic states, 11 runs (64 to 96 atoms): 22 to 112 s each on 16 vCPUs (AMD EPYC, Intel Xeon).", "rev-vdW-DF2 force constants of an adsorbate by finite differences in our DFT code, 10 runs (66 to 96 atoms): 98 to 348 s each on 16 vCPUs (AMD EPYC, Intel Xeon)."]}